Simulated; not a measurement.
{"formula": "CaLa2Ta2N6", "space_group": "I4/mmm", "property": "relaxed structure and formation energy", "method": {"name": "r²SCAN", "program": "dft", "known_error": "On compounds other than oxides and halides in our tests, it missed measured formation enthalpies by 0.06 eV per atom and volumes by 1.6% on average. Its competing phases and elements may have used one too. Put on one zero, their energies agreed within 0.13 meV per atom in nine of ten, but about one magnetic run in fifty ended in another state."}, "notes": ["A learned potential took the relaxation's first steps, and DFT finished it. No distortion of lower symmetry was looked for, except any that an order of spins or orbitals brings, so the crystal may be unstable against one.", "The values with spin–orbit coupling rest on a further run, with no atom moved. All the others leave it out.", "The hull is built from a list of measured and predicted phases of these elements, in the same method. Most of those were relaxed by a learned potential and then loosely by DFT, which in a few left the potential's cell as it was.", "In our tests the cohesive energies of 22 transition metals missed by 0.4 eV per atom on average, and a compound carries its elements' errors in proportion.", "A label such as N1 counts that element's sites, in the structure's order.", "Our list of phases has no other structure of this formula, so none was compared."], "caution": "Some of these results are doubtful; see the notes after them.", "structure": {"cell": {"a": 4.051, "c": 19.847}, "sites": [["Ca", "2a", 0, 0, 0], ["La", "4e", 0, 0, 0.1781], ["Ta", "4e", 0, 0, 0.4007], ["N", "4e", 0, 0, 0.3041], ["N", "8g", 0, 0.5, 0.0839]], "relaxed_in": "r²SCAN", "before_relaxation": {"source": "a calculated one, made by putting other elements into a structure from the Materials Project or the Crystallography Open Database and relaxing it with the learned potential PET-OMat", "space_group": "I4/mmm", "cell": {"a": 4.078, "c": 19.831}, "sites": [["Ca", "2a", 0, 0, 0], ["La", "4e", 0, 0, 0.1779], ["Ta", "4e", 0, 0, 0.4004], ["N", "4e", 0, 0, 0.3028], ["N", "8g", 0, 0.5, 0.0844]]}}, "values": {"formation_energy_eV_per_atom": -1.539, "energy_above_hull_meV_per_atom": 14, "cohesive_energy_eV_per_atom": 6.5, "band_gap_eV": 0.29, "gap_is_direct": false, "least_direct_gap_eV": 0.57, "density_g_per_cm3": 7.79, "volume_Å3_per_atom": 14.8, "magnetic_order": "none", "formation_energy_with_spin_orbit_eV_per_atom": -1.538, "band_gap_with_spin_orbit_eV": 0.29, "least_direct_gap_with_spin_orbit_eV": 0.55, "dimensions_of_bonding": 3, "is_polar": false, "nearest_neighbours_Å": {"Ta–N": 1.92, "La–N": 2.5, "Ca–N": 2.62}, "neighbours": {"Ca": "8 N at 2.62 Å [CaN₈ cube]", "La": "9 N (1 at 2.50, 4 at 2.76 and 4 at 2.89 Å) and 4 Ta at 3.26 Å", "Ta": "5 N (1 at 1.92 and 4 at 2.05 Å) and 4 La at 3.26 Å [TaN₅ square pyramid]", "N1": "1 Ta at 1.92 Å and 5 La (1 at 2.50 and 4 at 2.89 Å)", "N2": "2 Ta at 2.05 Å (163° apart), 2 Ca at 2.62 Å and 2 La at 2.76 Å"}, "shortest_distances_of_other_pairs_Å": {"Ca–Ta": 3.48, "Ca–La": 3.54, "Ta–Ta": 3.94}, "lowest_mixture_of_other_formulas": [{"formula": "La3Ta2N6", "space_group": "I4/mmm", "share_of_atoms": 0.667, "formation_energy_eV_per_atom": -1.643, "structure_is_from": "the Materials Project"}, {"formula": "Ca2TaN3", "space_group": "Cmc2_1", "share_of_atoms": 0.242, "formation_energy_eV_per_atom": -1.48, "structure_is_by_analogy": true}, {"formula": "CaTa2N4", "space_group": "Cmcm", "share_of_atoms": 0.071, "formation_energy_eV_per_atom": -1.394, "structure_is_from": "OQMD"}, {"formula": "N2", "space_group": "Pa-3", "share_of_atoms": 0.02, "formation_energy_eV_per_atom": -0.016, "structure_is_from": "the Materials Project"}], "energy_above_that_mixture_meV_per_atom": 14}, "notes_on_the_results": {"notes": ["With a gap as narrow as this crystal's, r²SCAN can put the wrong valley lowest, as it does in Ge.", "Through its 8 N, Ca shares faces with 2 La, edges with 4 Ca and 8 Ta, and corners with 8 La. Through its 9 N, La shares faces with 1 Ca, 4 La and 4 Ta, edges with 4 La, and corners with 4 Ca, 4 La and 1 Ta. Through its 5 N, Ta shares faces with 4 La, edges with 4 Ca, and corners with 1 La and 4 Ta (Ta–N–Ta 163°).", "The formation energy is relative to fcc Ca, double hcp La, bcc Ta and N₂ molecules.", "No moments survive from a start with parallel spins.", "The band gap is indirect, from the zone-boundary point k = (0.5, 0.5, 0.5) to Γ. The least direct gap lies at the zone-boundary point k = (0.5, 0.5, 0). Here k is in the reciprocal axes of the conventional cell.", "In r²SCAN, a gap as narrow as this crystal's is often half the real one, or less."]}, "run_times": {"relaxation_and_ground_state": ["r²SCAN single point, 6 runs (11 atoms): from 6 s (72 k-points) to 12 s (392 k-points) on 4 vCPUs (AMD EPYC), summing to 55 s.", "r²SCAN relaxation (11 atoms, 100 k-points, 5 steps): 11 s on 4 vCPUs (AMD EPYC).", "r²SCAN single point with band energies, 3 runs (11 atoms, 128 k-points): from 8 s (bands at 10 k-points) to 17 s (bands at 93 k-points) on 4 vCPUs (AMD EPYC), summing to 35 s.", "r²SCAN+SOC single point with band energies (11 atoms, 72 k-points, bands at 9 k-points): 24 s on 4 vCPUs (AMD EPYC).", "Together these used 8.3 vCPU-minutes."]}}